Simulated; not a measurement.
{"material": "RuAl(110) on MoSi-ended Mo₅Si₃(110) (W₅Si₃ structure)", "family": "metal films on silicides and a germanide", "design": {"metal": "RuAl(110)", "substrate": "Mo5Si3(110):MoSi"}, "interface": "RuAl(110) on MoSi-ended Mo₅Si₃(110) (W₅Si₃ structure)", "metal_structure": "caesium chloride", "model": "A clean film on a clean face, at 0 K. It is strained to a common cell with at least six of its atoms to a layer, and never to a smaller one or a multiple of that, even where the two lattices match, so it usually meets the face at many different sites. The work of adhesion is the work to part them, or twice the metal's surface energy if that is less. The contact angle follows from it by the Young–Dupré equation.", "method": "r²SCAN+rVV10 with PAW at 450 eV, in the DFT code. The learned potential PET-MAD searched for the face's reconstruction and the film's placing, and DFT relaxed the lowest that it found, with the ceramic's lower half held and the film's outer layers rigid. There is no dipole correction. Each material's crystal and surface energy, and an insulator's band edges, were calculated once beforehand, and aren't among this design's timed runs.", "check_against_measurements": {"summary": "No measurement of wetting was found for these crystals, so the values are unchecked. On insulating oxides and halides, the same method's changes were 0.73 J/m² off, against 0.84 for predicting none.", "properties": {}}, "warnings": ["This face's ending names its highest atoms, or an ionic crystal's highest cation, which needn't make up its whole outer plane.", "The film is perfectly ordered, and none of its elements is let gather at a face. Its contact angle is only formal."], "work_of_adhesion_J_per_m2": 4.58, "work_to_part_J_per_m2": 4.58, "work_to_part_before_sides_relax_J_per_m2": 5.02, "work_to_part_by_PET_MAD_J_per_m2": 3.95, "given_back_as_sides_relax_J_per_m2": {"film": 0.28, "ceramic": 0.16}, "contact_angle_degrees": 46, "metal_surface_energy_J_per_m2": 2.7, "ceramic_surface_energy_mean_of_both_faces_J_per_m2": 2.82, "first_layer_above_highest_ceramic_atom_angstrom": 1.9, "first_layer_to_nearest_ceramic_atom": {"Al–Mo": {"least_angstrom": 2.62, "mean_angstrom": 2.77, "film_atoms": 8, "film_atoms_near_the_least": 6, "near_means_within_angstrom": 0.35}, "Al–Si": {"least_angstrom": 2.55, "mean_angstrom": 3.13, "film_atoms": 8, "film_atoms_near_the_least": 2, "near_means_within_angstrom": 0.35}, "Ru–Mo": {"least_angstrom": 2.48, "mean_angstrom": 2.5, "film_atoms": 8, "film_atoms_near_the_least": 8, "near_means_within_angstrom": 0.35}, "Ru–Si": {"least_angstrom": 2.42, "mean_angstrom": 2.91, "film_atoms": 8, "film_atoms_near_the_least": 4, "near_means_within_angstrom": 0.35}}, "in_the_top_angstrom_of_a_cell_of_the_bare_face": "1 Si and 2 Mo", "area_angstrom2": 99.7, "film_principal_strains": [0.0045, -0.01], "angle_as_laid_between_film_shortest_in_plane_bond_and_face_shortest_repeat_degrees": 19.2, "k_mesh": [4, 2, 1], "crystals": ["Mo₅Si₃ is indexed in I4/mcm, with a = 9.626 Å, c = 4.884 Å, as DFT relaxed it. It started from the Crystallography Open Database's entry 1537674, which PET-MAD relaxed first.", "RuAl is indexed in Pm-3m, with a = 2.977 Å, as DFT relaxed it. It started from the Crystallography Open Database's entry 1527371, which PET-MAD relaxed first."], "structure_relaxed_by_PET_MAD": {"cell_angstrom": [[5.582, 4.597, 0.0], [-10.529, 9.194, 0.0], [0.0, 0.0, 31.86]], "elements": ["Mo", "Mo", "Mo", "Mo", "Mo", "Mo", "Si", "Si", "Si", "Mo", "Mo", "Mo", "Mo", "Mo", "Mo", "Mo", "Mo", "Mo", "Mo", "Mo", "Mo", "Si", "Si", "Si", "Si", "Si", "Si", "Mo", "Mo", "Mo", "Mo", "Mo", "Mo", "Si", "Si", "Si", "Mo", "Mo", "Mo", "Mo", "Mo", "Mo", "Si", "Si", "Si", "Si", "Si", "Si", "Mo", "Mo", "Mo", "Mo", "Mo", "Mo", "Si", "Si", "Si", "Mo", "Mo", "Mo", "Mo", "Mo", "Mo", "Mo", "Mo", "Mo", "Mo", "Mo", "Mo", "Si", "Si", "Si", "Si", "Si", "Si", "Mo", "Mo", "Mo", "Mo", "Mo", "Mo", "Si", "Si", "Si", "Mo", "Mo", "Mo", "Mo", "Mo", "Mo", "Si", "Si", "Si", "Si", "Si", "Si", "Al", "Al", "Al", "Al", "Al", "Al", "Al", "Al", "Ru", "Ru", "Ru", "Ru", "Ru", "Ru", "Ru", "Ru", "Al", "Al", "Al", "Al", "Al", "Al", "Al", "Al", "Ru", "Ru", "Ru", "Ru", "Ru", "Ru", "Ru", "Ru", "Al", "Al", "Al", "Al", "Al", "Al", "Al", "Al", "Ru", "Ru", "Ru", "Ru", "Ru", "Ru", "Ru", "Ru", "Al", "Al", "Al", "Al", "Al", "Al", "Al", "Al", "Ru", "Ru", "Ru", "Ru", "Ru", "Ru", "Ru", "Ru"], "positions_angstrom": [[-4.326, 6.185, 17.903], [2.875, 6.279, 17.956], [-6.111, 10.751, 17.942], [-1.436, 9.902, 17.898], [0.334, 5.327, 17.937], [-8.646, 9.787, 17.958], [-6.557, 8.002, 17.996], [0.793, 8.079, 17.999], [2.376, 3.441, 18.092], [-3.261, 11.704, 17.216], [-1.567, 7.301, 17.111], [0.082, 2.662, 17.249], [-4.211, 8.788, 17.099], [-2.51, 4.38, 17.218], [4.67, 4.228, 17.247], [-6.103, 6.896, 15.652], [1.174, 6.918, 15.661], [2.764, 2.295, 15.692], [-6.955, 9.168, 15.657], [0.329, 9.194, 15.654], [1.99, 4.598, 15.69], [-3.472, 6.528, 15.602], [-1.804, 1.94, 15.664], [-5.161, 11.11, 15.655], [-2.297, 9.556, 15.6], [-0.614, 4.975, 15.654], [-9.558, 9.562, 15.666], [-4.269, 8.843, 14.312], [-2.588, 4.264, 14.324], [4.616, 4.239, 14.34], [-3.185, 11.82, 14.324], [-1.503, 7.244, 14.31], [0.138, 2.649, 14.337], [-6.514, 8.033, 13.36], [0.743, 8.051, 13.361], [2.378, 3.444, 13.38], [-1.364, 9.885, 13.251], [0.301, 5.297, 13.274], [-8.598, 9.884, 13.277], [-4.406, 6.202, 13.253], [2.826, 6.201, 13.278], [-6.071, 10.79, 13.274], [-2.888, 8.046, 12.257], [-1.234, 3.45, 12.271], [-4.542, 12.641, 12.272], [-2.057, 5.747, 12.263], [-0.414, 1.151, 12.276], [-3.718, 10.346, 12.263], [-5.225, 8.502, 11.251], [-3.576, 3.906, 11.251], [3.656, 3.906, 11.251], [-7.778, 7.586, 11.251], [-0.547, 7.586, 11.251], [1.102, 2.99, 11.251], [-5.677, 5.746, 11.127], [1.554, 5.746, 11.127], [-7.326, 10.343, 11.127], [-2.364, 9.528, 10.202], [-0.716, 4.931, 10.202], [-9.596, 9.528, 10.202], [-3.407, 6.56, 10.202], [-1.758, 1.964, 10.202], [-5.056, 11.157, 10.202], [-6.919, 9.207, 8.844], [-5.27, 4.611, 8.844], [1.962, 4.611, 8.844], [-6.084, 6.881, 8.844], [1.148, 6.881, 8.844], [-7.733, 11.478, 8.844], [-4.359, 8.813, 8.858], [-2.71, 4.216, 8.858], [4.522, 4.216, 8.858], [-3.062, 11.872, 8.858], [-1.412, 7.275, 8.858], [0.236, 2.679, 8.858], [-3.453, 6.544, 7.512], [-1.804, 1.947, 7.512], [-5.102, 11.14, 7.512], [-2.318, 9.545, 7.512], [-0.669, 4.948, 7.512], [-9.55, 9.545, 7.512], [-5.676, 5.746, 6.442], [1.555, 5.746, 6.442], [-7.325, 10.343, 6.442], [-7.765, 7.591, 6.526], [-0.534, 7.591, 6.526], [1.115, 2.994, 6.526], [-5.237, 8.498, 6.526], [-3.588, 3.901, 6.526], [3.643, 3.901, 6.526], [-2.061, 5.746, 5.5], [-0.412, 1.149, 5.5], [-3.71, 10.343, 5.5], [-2.886, 8.044, 5.5], [-1.237, 3.448, 5.5], [-4.535, 12.641, 5.5], [1.14, 6.831, 20.214], [1.958, 9.67, 20.179], [-2.164, 10.999, 20.176], [2.689, 12.639, 19.833], [-1.346, 13.835, 20.214], [-5.366, 14.933, 19.872], [-0.555, 16.744, 20.172], [5.928, 8.523, 20.168], [2.722, 4.857, 20.013], [3.576, 7.731, 19.861], [-0.44, 8.849, 19.925], [4.259, 10.584, 19.72], [0.239, 11.815, 19.928], [-3.787, 12.937, 19.862], [1.111, 14.684, 19.73], [-2.929, 15.814, 20.01], [3.156, 6.322, 22.145], [3.92, 9.194, 22.129], [-0.105, 10.333, 22.135], [4.684, 12.029, 22.113], [0.689, 13.236, 22.114], [-3.366, 14.345, 22.143], [-4.13, 11.475, 22.129], [-2.578, 17.229, 22.212], [6.304, 10.029, 22.168], [1.537, 8.307, 22.173], [-2.498, 9.444, 22.109], [2.291, 11.226, 22.109], [-1.745, 12.361, 22.174], [-5.75, 13.525, 22.136], [-0.931, 15.236, 22.168], [5.542, 7.144, 22.133], [1.133, 6.885, 24.255], [1.91, 9.758, 24.255], [-2.118, 10.907, 24.255], [2.687, 12.631, 24.255], [-1.341, 13.78, 24.255], [-5.369, 14.929, 24.255], [-0.564, 16.653, 24.255], [5.938, 8.609, 24.255], [2.758, 4.874, 24.255], [3.535, 7.747, 24.255], [-0.493, 8.896, 24.255], [4.312, 10.62, 24.255], [0.284, 11.769, 24.255], [-3.744, 12.918, 24.255], [1.062, 14.642, 24.255], [-2.966, 15.791, 24.255], [3.147, 6.31, 26.36], [3.924, 9.183, 26.36], [-0.104, 10.332, 26.36], [4.701, 12.056, 26.36], [0.673, 13.205, 26.36], [-3.355, 14.355, 26.36], [-4.132, 11.482, 26.36], [-2.578, 17.228, 26.36], [6.326, 10.045, 26.36], [1.521, 8.321, 26.36], [-2.507, 9.47, 26.36], [2.298, 11.194, 26.36], [-1.73, 12.344, 26.36], [-5.758, 13.493, 26.36], [-0.952, 15.216, 26.36], [5.549, 7.172, 26.36]]}, "structure_relaxed_by_DFT": {"cell_angstrom": [[5.582, 4.597, 0.0], [-10.529, 9.194, 0.0], [0.0, 0.0, 31.86]], "elements": ["Mo", "Mo", "Mo", "Mo", "Mo", "Mo", "Si", "Si", "Si", "Mo", "Mo", "Mo", "Mo", "Mo", "Mo", "Mo", "Mo", "Mo", "Mo", "Mo", "Mo", "Si", "Si", "Si", "Si", "Si", "Si", "Mo", "Mo", "Mo", "Mo", "Mo", "Mo", "Si", "Si", "Si", "Mo", "Mo", "Mo", "Mo", "Mo", "Mo", "Si", "Si", "Si", "Si", "Si", "Si", "Mo", "Mo", "Mo", "Mo", "Mo", "Mo", "Si", "Si", "Si", "Mo", "Mo", "Mo", "Mo", "Mo", "Mo", "Mo", "Mo", "Mo", "Mo", "Mo", "Mo", "Si", "Si", "Si", "Si", "Si", "Si", "Mo", "Mo", "Mo", "Mo", "Mo", "Mo", "Si", "Si", "Si", "Mo", "Mo", "Mo", "Mo", "Mo", "Mo", "Si", "Si", "Si", "Si", "Si", "Si", "Al", "Al", "Al", "Al", "Al", "Al", "Al", "Al", "Ru", "Ru", "Ru", "Ru", "Ru", "Ru", "Ru", "Ru", "Al", "Al", "Al", "Al", "Al", "Al", "Al", "Al", "Ru", "Ru", "Ru", "Ru", "Ru", "Ru", "Ru", "Ru", "Al", "Al", "Al", "Al", "Al", "Al", "Al", "Al", "Ru", "Ru", "Ru", "Ru", "Ru", "Ru", "Ru", "Ru", "Al", "Al", "Al", "Al", "Al", "Al", "Al", "Al", "Ru", "Ru", "Ru", "Ru", "Ru", "Ru", "Ru", "Ru"], "positions_angstrom": [[-4.354, 6.152, 17.871], [2.887, 6.269, 17.923], [-6.145, 10.753, 17.899], [-1.415, 9.937, 17.869], [0.37, 5.33, 17.898], [-8.663, 9.809, 17.923], [-6.578, 8.005, 17.948], [0.808, 8.08, 17.949], [2.376, 3.444, 18.039], [-3.288, 11.672, 17.179], [-1.588, 7.292, 17.101], [0.049, 2.647, 17.199], [-4.186, 8.796, 17.093], [-2.484, 4.413, 17.18], [4.705, 4.242, 17.196], [-6.1, 6.894, 15.633], [1.173, 6.914, 15.628], [2.758, 2.297, 15.668], [-6.947, 9.17, 15.626], [0.328, 9.192, 15.634], [1.997, 4.594, 15.667], [-3.492, 6.538, 15.58], [-1.822, 1.937, 15.623], [-5.184, 11.108, 15.634], [-2.279, 9.547, 15.579], [-0.59, 4.978, 15.633], [-9.535, 9.554, 15.623], [-4.275, 8.842, 14.308], [-2.584, 4.264, 14.322], [4.614, 4.242, 14.329], [-3.189, 11.822, 14.322], [-1.497, 7.244, 14.308], [0.143, 2.65, 14.329], [-6.517, 8.033, 13.358], [0.745, 8.053, 13.359], [2.378, 3.446, 13.377], [-1.377, 9.886, 13.243], [0.285, 5.293, 13.269], [-8.612, 9.88, 13.259], [-4.394, 6.202, 13.243], [2.84, 6.207, 13.259], [-6.056, 10.794, 13.269], [-2.886, 8.044, 12.257], [-1.231, 3.448, 12.267], [-4.541, 12.639, 12.267], [-2.056, 5.744, 12.262], [-0.412, 1.148, 12.269], [-3.716, 10.343, 12.261], [-5.225, 8.502, 11.251], [-3.576, 3.906, 11.251], [3.656, 3.906, 11.251], [-7.778, 7.586, 11.251], [-0.547, 7.586, 11.251], [1.102, 2.99, 11.251], [-5.677, 5.746, 11.127], [1.554, 5.746, 11.127], [-7.326, 10.343, 11.127], [-2.364, 9.528, 10.202], [-0.716, 4.931, 10.202], [-9.596, 9.528, 10.202], [-3.407, 6.56, 10.202], [-1.758, 1.964, 10.202], [-5.056, 11.157, 10.202], [-6.919, 9.207, 8.844], [-5.27, 4.611, 8.844], [1.962, 4.611, 8.844], [-6.084, 6.881, 8.844], [1.148, 6.881, 8.844], [-7.733, 11.478, 8.844], [-4.359, 8.813, 8.858], [-2.71, 4.216, 8.858], [4.522, 4.216, 8.858], [-3.062, 11.872, 8.858], [-1.412, 7.275, 8.858], [0.236, 2.679, 8.858], [-3.453, 6.544, 7.512], [-1.804, 1.947, 7.512], [-5.102, 11.14, 7.512], [-2.318, 9.545, 7.512], [-0.669, 4.948, 7.512], [-9.55, 9.545, 7.512], [-5.676, 5.746, 6.442], [1.555, 5.746, 6.442], [-7.325, 10.343, 6.442], [-7.765, 7.591, 6.526], [-0.534, 7.591, 6.526], [1.115, 2.994, 6.526], [-5.237, 8.498, 6.526], [-3.588, 3.901, 6.526], [3.643, 3.901, 6.526], [-2.061, 5.746, 5.5], [-0.412, 1.149, 5.5], [-3.71, 10.343, 5.5], [-2.886, 8.044, 5.5], [-1.237, 3.448, 5.5], [-4.535, 12.641, 5.5], [1.146, 6.84, 20.152], [1.964, 9.674, 20.144], [-2.168, 11.001, 20.142], [2.691, 12.638, 19.746], [-1.35, 13.833, 20.152], [-5.365, 14.935, 19.826], [-0.548, 16.74, 20.124], [5.926, 8.533, 20.121], [2.72, 4.857, 19.972], [3.582, 7.747, 19.811], [-0.455, 8.833, 19.872], [4.266, 10.593, 19.68], [0.254, 11.84, 19.874], [-3.786, 12.929, 19.809], [1.11, 14.679, 19.684], [-2.922, 15.82, 19.971], [3.152, 6.329, 22.097], [3.924, 9.2, 22.082], [-0.102, 10.337, 22.072], [4.696, 12.025, 22.07], [0.682, 13.245, 22.071], [-3.357, 14.345, 22.096], [-4.128, 11.475, 22.082], [-2.576, 17.232, 22.156], [6.312, 10.034, 22.101], [1.532, 8.317, 22.112], [-2.496, 9.426, 22.047], [2.292, 11.249, 22.048], [-1.737, 12.357, 22.111], [-5.746, 13.538, 22.07], [-0.934, 15.237, 22.101], [5.541, 7.137, 22.068], [1.134, 6.889, 24.187], [1.912, 9.762, 24.187], [-2.116, 10.911, 24.187], [2.689, 12.635, 24.187], [-1.339, 13.784, 24.187], [-5.367, 14.934, 24.187], [-0.562, 16.657, 24.187], [5.94, 8.613, 24.187], [2.76, 4.878, 24.187], [3.537, 7.751, 24.187], [-0.491, 8.9, 24.187], [4.314, 10.624, 24.187], [0.286, 11.773, 24.187], [-3.742, 12.922, 24.187], [1.063, 14.646, 24.187], [-2.965, 15.795, 24.187], [3.148, 6.315, 26.292], [3.926, 9.188, 26.292], [-0.102, 10.337, 26.292], [4.703, 12.061, 26.292], [0.675, 13.21, 26.292], [-3.353, 14.359, 26.292], [-4.13, 11.486, 26.292], [-2.576, 17.232, 26.292], [6.328, 10.05, 26.292], [1.523, 8.326, 26.292], [-2.505, 9.475, 26.292], [2.3, 11.199, 26.292], [-1.728, 12.348, 26.292], [-5.756, 13.497, 26.292], [-0.951, 15.221, 26.292], [5.551, 7.176, 26.292]]}, "run_times": ["search of a film's placings with PET-MAD (160 atoms): 109 s on 16 vCPUs (AMD EPYC).", "r²SCAN+rVV10 relaxation of a slab, 5 runs (64 to 160 atoms): 92 to 777 s each on 16 vCPUs (AMD EPYC, Intel Xeon)."]}